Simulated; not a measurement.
{"formula": "Ca3LaSi8", "space_group": "P-4m2", "property": "plasma frequency and Fermi velocity", "method": {"name": "r²SCAN", "program": "The DFT code and BoltzTraP2 26.3.1", "known_error": "In our tests on 28 metals, its plasma frequencies missed the measured ones by 13% in the median and were mostly too high, most of all in the magnets Fe and FeSn, at 1.7 and 2.6 times the measured."}, "notes": ["BoltzTraP2 interpolated the bands from 1360 irreducible k-points. The sums over the Fermi surface are at 300 K, without spin–orbit coupling. The plasma frequency is Drude's, unscreened. All electrons are taken to have one mean free path λ, which isn't calculated. Correlations that make electrons heavier are left out."], "values": {"plasma_frequency_eV": 3.52, "rms_fermi_velocity_1e5_m_per_s": 5.97, "resistivity_times_mean_free_path_1e-16_ohm_m2": 26.4, "lowest_plasma_frequency_eV": 2.0, "highest_plasma_frequency_eV": 4.07, "resistivity_times_mean_free_path_along_best_axis_1e-16_ohm_m2": 20.8, "resistivity_times_mean_free_path_along_worst_axis_1e-16_ohm_m2": 57.6}, "structure": {"cell": {"a": 4.319, "c": 13.467}, "sites": [["Ca", "1a", 0, 0, 0], ["Ca", "2g", 0, 0.5, 0.2465], ["La", "1c", 0.5, 0.5, 0.5], ["Si", "2e", 0, 0, 0.4142], ["Si", "2f", 0.5, 0.5, 0.0851], ["Si", "2g", 0, 0.5, 0.6667], ["Si", "2g", 0, 0.5, 0.837]], "relaxed_in": "r²SCAN", "starting_structure": "a calculated one from the Materials Project"}, "ground_state": {"method": "r²SCAN", "program": "dft", "energy_above_hull_meV_per_atom": 10, "magnetic_order": "none"}, "notes_on_the_results": {"notes": ["The plasma frequency is 4.07 eV in the ab plane and 2.00 along c, with a root mean square of 3.52. On their own k-mesh, these sums have 0.28 states per eV and atom at the Fermi level.", "The resistivity times λ is 20.8 × 10⁻¹⁶ Ω m² in the ab plane and 57.6 along c, with a harmonic mean of 26.4."]}, "run_times": {"this_property": ["r²SCAN single point with band energies (12 atoms, 243 k-points, bands at 44 k-points): 21 s on 4 vCPUs (AMD EPYC).", "r²SCAN single point with band energies, 8 runs (12 atoms, 243 k-points): from 13 s (bands at 98 k-points) to 51 s (bands at 1,360 k-points) on 16 vCPUs (AMD EPYC), summing to 3.2 min.", "BoltzTraP2, band interpolation and Boltzmann transport, 5 runs (12 atoms, 6 bands): from 5 s (44 irreducible k-points) to 19 s (1,360 irreducible k-points) on 4 vCPUs (AMD EPYC), summing to 46 s.", "Together these used 56 vCPU-minutes."]}}